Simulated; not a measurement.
{"formula": "BiBS3O12", "space_group": "C2/c", "property": "band gap", "method": {"name": "HSE06, without phonons or spin–orbit coupling, but for the values that name the coupling", "program": "dft", "known_error": "In our tests on 56 compounds of Tl, Pb or Bi, HSE06 without spin–orbit coupling missed the measured gap by 0.5 eV on average, and was usually too wide."}, "notes": ["The change that spin–orbit coupling makes to the gap is from HSE06 made self-consistent with it.", "HSE06's band edges weren't searched for again with the coupling, so its gap with that may really be narrower.", "In our tests on 16 gaps under 4 eV, HSE06 with the coupling was 0.2 eV narrower than measured on average, and it can be 1 eV narrower in an ionic crystal.", "Coordinates of k are in the reciprocal axes of the conventional cell."], "caution": "The crystal's structure or ground state is in some doubt; see the notes after the results.", "structure": {"cell": {"a": 13.614, "b": 11.55, "c": 11.179, "beta": 93.21}, "sites": [["Bi", "8f", 0.1842, 0.0541, 0.1556], ["B", "8f", 0.0001, 0.3313, 0.5311], ["S", "8f", 0.0735, 0.1498, 0.422], ["S", "8f", 0.1266, 0.4854, 0.0778], ["S", "8f", 0.1387, 0.2008, 0.8594], ["O", "8f", 0.025, 0.1325, 0.1337], ["O", "8f", 0.037, 0.2534, 0.88], ["O", "8f", 0.041, 0.4323, 0.5977], ["O", "8f", 0.0776, 0.3672, 0.0599], ["O", "8f", 0.0786, 0.275, 0.4692], ["O", "8f", 0.0936, 0.0721, 0.5223], ["O", "8f", 0.117, 0.1079, 0.7746], ["O", "8f", 0.1506, 0.1468, 0.3367], ["O", "8f", 0.176, 0.4816, 0.4721], ["O", "8f", 0.1842, 0.4765, 0.1887], ["O", "8f", 0.1819, 0.1602, 0.9744], ["O", "8f", 0.1987, 0.2918, 0.8093]], "relaxed_in": "r²SCAN", "starting_structure": "a calculated one from the Open Quantum Materials Database"}, "values": {"band_gap_eV": 6.17, "gap_type": "direct", "valence_top_at": "zone-boundary point k = (0.5, 0.5, 0)", "conduction_bottom_at": "zone-boundary point k = (0.5, 0.5, 0)", "least_direct_gap_eV": 6.17, "band_gap_with_spin_orbit_eV": 4.94, "gap_type_with_spin_orbit": "indirect, but nearly direct", "least_direct_gap_with_spin_orbit_eV": 4.96}, "ground_state": {"method": "r²SCAN", "program": "dft", "energy_above_hull_meV_per_atom": 0, "band_gap_eV": 5.11, "band_gap_with_spin_orbit_eV": 3.9, "magnetic_order": "none"}, "notes_on_the_results": {"notes": ["The remaining notes are on the crystal's structure and ground state.", "The ground state's band edges weren't searched for again with spin–orbit coupling, so its gap with that may be too wide."]}, "run_times": {"this_property": ["HSE06 single point with band energies (68 atoms, 9 k-points, bands at 6 k-points): 48 s on 32 vCPUs (AMD EPYC).", "HSE06 single point with band energies (68 atoms, 4 k-points, bands at 1 k-point): 27 s on 16 vCPUs (AMD EPYC).", "HSE06+SOC single point with band energies (68 atoms, 4 k-points, bands at 1 k-point): 2.1 min on 32 vCPUs (AMD EPYC).", "Together these used 1.7 vCPU-hours."]}}